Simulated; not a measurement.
{"property": "capture of carriers at a defect's level", "host": "SiGe, ordered as zinc blende (the real alloy is random)", "formula": "SiGe", "space_group": "F-43m", "defect": "P on a site of Ge next to P on a site of Si", "symbol": "P_Ge–P_Si", "level": "(+1/0)", "series": ["Capture at the levels of P_Ge–P_Si in SiGe, ordered as zinc blende (the real alloy is random)", "Capture at the (+1/0) level of P_Ge in SiGe, ordered as zinc blende (the real alloy is random), alone and with a neighbouring defect", "Capture at the (+1/0) level of P_Si in SiGe, ordered as zinc blende (the real alloy is random), alone and with a neighbouring defect"], "method": "Every value is calculated by DFT, and not measured, in our plane-wave PAW DFT code. Each is under its method's name: the screened hybrid HSE06; DD-r²SCAN, which is r²SCAN with a share of 1/ε∞ = 0.081 of unscreened exact exchange; the middle-range hybrid HISS; or plain r²SCAN, whose gap is too narrow. The cell has 216 sites, on r²SCAN's lattice, with a shifted 2×2×2 k-mesh and smooth cutoffs centred on 360 eV (HSE06 and HISS) and 390 eV (DD-r²SCAN and r²SCAN). The defect's runs and the band edges take large frozen cores for Ge. Each charge's start came from a search of many sites, shapes and spins in r²SCAN and HSE06, on an earlier build. HSE06 relaxed those starts. To find two states that a downhill path joins, one charge's structure is then given the other charge and relaxed. Each method relaxed both states at those spins, and followed each along the line through the minima, with closed shells kept unpolarised. Lower electronic states were searched for at both minima's structures, and not at the other points. The points take a looser SCF tolerance than the default, which moved a test's energy by under 0.2 meV. Where the carrier leaves its orbital on the defect, the difference of the two curves is extended as a straight line. Levels have Kumagai and Oba's correction (Phys. Rev. B 89, 195205), and count from that method's own band edges. Cross-sections follow Alkauskas, Yan and Van de Walle (Phys. Rev. B 90, 075202), on each method's anharmonic curves. All take HSE06's electron–phonon coupling with the bands within 26 meV of the edge, uncorrected for the cell's charge, and a point charge's Sommerfeld factor at HSE06's harmonic mean mass. That analysis is by our own code. There is no spin–orbit coupling, dispersion term, vibrational entropy or narrowing of the gap by vibrations.", "lab_check": {"result": "This kind missed most of the marks that were set before it was compared with measurements. Only its levels passed. The figures are HSE06's, mostly for Si, Ge and GaN, and no gate oxide or silicon nitride was checked.", "levels": "Passed in HSE06 and DD-r²SCAN, and missed in the other two. 55 of 57 were found, and missed by 0.13 eV on average (10% of the gap), and by up to 0.67. DD-r²SCAN's missed by 0.13, HISS's by 0.18 and r²SCAN's by 0.28. Differences within a host missed by 0.14 eV, which is 90% of their mean size, though those over 0.2 eV had the right sign in 93% of pairs. The only three in oxides (Ga₂O₃ and ZnO) were all about 0.4 eV too shallow (34 to 71% of their depth). HSE06's gaps of GaN and AlN are 8% too narrow, and the other hybrids' 5 to 16% too wide. Oxides' gaps may be further off.", "relaxation_energies": "Missed. 20 were too large by 0.17 eV on average (53% of the measured mean), as an offset and not a factor, and the other hybrids' were larger still. In GaN about 0.07 eV of that comes from how the measured ones are defined. Changes within a host were good to 28%, and those over 0.1 eV had the right sign in 96% of pairs. Ten phonon energies were 37% too low, largely as they leave out the ions beyond the cell.", "light": "Missed. All 16 energies were too low, by 0.45 eV on average (17%; DD-r²SCAN's missed by 12% and HISS's by 11%) and by up to 1.3 in ZnO, though changes over 0.2 eV within a host all had the right sign. Ten widths in GaN were within 11% on average, but their order was unreliable.", "cross_sections": "Missed badly. 30 of 44 got a value. The 16 that release under three times their relaxation energy were off by a median factor of 10, and by up to 10⁵. The other 14 were off by a median factor of about 6,000, and by up to 10¹⁰ or more, nearly all too low, as were all 7 at attractive centres.", "barriers": "Missed. The cross-sections' own had a value for only 11, which missed by 0.02 eV on average, or as much as their size. Of the 16 classical barriers on the curves, 8 were under 0.1 eV, and the rest were 0.12 to 2.3 eV. So a high barrier or a small cross-section here doesn't show that the real capture is slow."}, "known_error": "A random sample, of 69 levels of 25 defects, was repeated in HSE06 in a cell about twice as large, at one k-point. In gaps over 2 eV the levels moved by 0.3% of the gap on average, the relaxation energies by 1.5% of their mean and the barriers by 5% of theirs. In narrower gaps those were 1.3%, 7% and 27%, the last mostly in a few cases. Cross-sections typically moved under twofold, but at worst by over 10⁵ (in Ge). By the later, fuller set of those repeats, about one in nine distances between the minima, and one in seven Huang–Rhys factors, moved by 10% or more. Searching 26 crossings in all coordinates changed their barriers by about 20% of their mean, and lowered 5 by over 0.1 eV. In a small cell, VASP's HSE06 repeated 172 sums of the two relaxation energies to 0.3% of their mean in the wider gaps, and to 0.5% in the narrower. In one more it ended in another electronic state, and was 55% higher. A barrier that rests on an extended curve is rough. Searching 61 defects again, with three times the random moves, found a lower state at 7 of their 183 stable charges (4%).", "definitions": "Q is the mass-weighted distance along the straight line from the higher charge's minimum (x = 0) to the lower's (x = 1). A charge's relaxation energy is its energy at the other's structure above its own minimum. Its phonon energy is from the cell's curvature along Q about that minimum, and its Huang–Rhys factor counts the phonons in its relaxation. A barrier on the curves is the least classical energy at which the two states meet, with the carrier at its band's edge. Tunnelling or a crossing off the line can make a real activation energy far lower, and a repulsive centre's field adds to it. Marcus's is (released − λ)²/4λ, for the mean relaxation energy λ, where the two are within twofold. A capture is inverted if it releases more than the final charge's relaxation energy. Light's energies are vertical ones, between the level and that band's edge. They're given where they lie in the gap and both charges keep the carrier on the defect, and don't show that it glows. A width is at half height, for a Gaussian. It takes one vibration along the line for all those in the cell, and so is narrower than they would give wherever soft and stiff ones both take part. A cross-section is for direct capture by many phonons alone, into one final structure, and is the coefficient over √(3kT/m), with the density-of-states mass. It leaves out capture through excited or hydrogen-like states, other vibrations, Auger capture and light, so a real one can be far larger. The carrier is taken to be in its band, though many oxides trap holes by themselves. A host's atom between the sites, with an empty site beside it, has sometimes just swung aside by about 1 Å, with its bonds whole. A small v is a vacancy.", "notes_with_values_in_HSE06_unless_they_name_another_method": ["Some of these results are doubtful; see the notes after them."], "band_gap_eV": {"HSE06": 1.09, "DD-r²SCAN": 1.1, "HISS": 1.35, "r²SCAN": 0.77}, "level_above_valence_band_eV": {"HSE06": 0.52, "DD-r²SCAN": 0.51, "HISS": 0.68, "r²SCAN": 0.34}, "distance_between_the_minima_u½Å": {"HSE06": 2.12, "DD-r²SCAN": 2.01, "HISS": 2.12, "r²SCAN": 1.94}, "longest_move_of_an_atom_Å": {"HSE06": 0.2, "DD-r²SCAN": 0.2, "HISS": 0.21, "r²SCAN": 0.19}, "states": [{"charge": 1, "net_spin_μB": 1, "structure_in_HSE06": "One P lies on a 4-fold site of Ge, with 3 Si at 2.30 Å and 1 P at 2.70 Å. One P lies on a 4-fold site of Si, with 3 Ge at 2.37 Å and 1 P at 2.70 Å. Those two atoms are 2.70 Å apart.", "relaxation_energy_eV": {"HSE06": 0.2, "DD-r²SCAN": 0.18, "HISS": 0.23, "r²SCAN": 0.16}, "phonon_energy_meV": {"HSE06": 20, "DD-r²SCAN": 20, "HISS": 21, "r²SCAN": 20}, "Huang_Rhys_factor": {"HSE06": 10.0, "DD-r²SCAN": 9.2, "HISS": 11.0, "r²SCAN": 8.4}}, {"charge": 0, "net_spin_μB": 0, "structure_in_HSE06": "One P lies 0.38 Å from a 4-fold site of Ge, with 3 Si at 2.24 Å. One P lies on a 4-fold site of Si, with 3 Ge at 2.34 Å and 1 P at 2.97 Å. Those two atoms are 2.97 Å apart.", "relaxation_energy_eV": {"HSE06": 0.2, "DD-r²SCAN": 0.19, "HISS": 0.24, "r²SCAN": 0.16}, "phonon_energy_meV": {"HSE06": 19, "DD-r²SCAN": 19, "HISS": 21, "r²SCAN": 19}, "Huang_Rhys_factor": {"HSE06": 10.0, "DD-r²SCAN": 9.5, "HISS": 12.0, "r²SCAN": 8.3}}], "electron_capture": {"reaction": "P_Ge–P_Si(+1) + e⁻ → P_Ge–P_Si(0)", "centre": "attractive", "energy_released_eV": {"HSE06": 0.58, "DD-r²SCAN": 0.58, "HISS": 0.67, "r²SCAN": 0.43}, "barrier_rests_on_an_extended_curve_in": "HSE06, DD-r²SCAN, HISS and r²SCAN", "barrier_on_the_curves_eV": {"HSE06": 0.18, "DD-r²SCAN": "0.2 to 0.3, by where the extension begins", "HISS": 0.2, "r²SCAN": 0.14}, "Marcus's_barrier_eV": {"HSE06": 0.18, "DD-r²SCAN": 0.22, "HISS": 0.2, "r²SCAN": 0.11}, "emitted_light_eV": {"HSE06": 0.37, "DD-r²SCAN": 0.4, "HISS": 0.43, "r²SCAN": 0.27}, "its_width_at_0_K_eV": {"HSE06": 0.14, "DD-r²SCAN": 0.14, "HISS": 0.17, "r²SCAN": 0.12}, "absorbed_light_that_frees_the_carrier_eV": {"HSE06": 0.77, "DD-r²SCAN": 0.77, "HISS": 0.9, "r²SCAN": 0.6}, "doubts_on_the_cross_section": "An attractive centre often captures much faster through its hydrogen-like states.", "direct_multiphonon_cross_section_at_300_K_cm²": {"HSE06": 7.7e-16, "HISS": 4e-16, "r²SCAN": 3.2e-15}, "its_range_among_the_hybrids_in_decades": 0.3, "in_HSE06": {"coupling_eV_per_u½Å": 0.02, "coupling_taken_at": "P_Ge–P_Si(0)", "Sommerfeld_factor_at_300_K": 6.7, "coefficient_at_300_K_cm³_per_s": 1.6e-08, "cross_section_cm²": {"150 K": 7.2e-17, "450 K": 2.5e-15}, "its_activation_energy_near_300_K_eV": 0.08}}, "hole_capture": {"reaction": "P_Ge–P_Si(0) + h⁺ → P_Ge–P_Si(+1)", "centre": "neutral", "energy_released_eV": {"HSE06": 0.52, "DD-r²SCAN": 0.51, "HISS": 0.68, "r²SCAN": 0.34}, "barrier_rests_on_an_extended_curve_in": "HSE06 and DD-r²SCAN", "barrier_on_the_curves_eV": {"HSE06": 0.17, "DD-r²SCAN": 0.18, "HISS": 0.32, "r²SCAN": 0.05}, "Marcus's_barrier_eV": {"HSE06": 0.12, "DD-r²SCAN": 0.15, "HISS": 0.21, "r²SCAN": 0.05}, "emitted_light_eV": {"HSE06": 0.32, "DD-r²SCAN": 0.33, "HISS": 0.45, "r²SCAN": 0.18}, "its_width_at_0_K_eV": {"HSE06": 0.14, "DD-r²SCAN": 0.14, "HISS": 0.15, "r²SCAN": 0.13}, "absorbed_light_that_frees_the_carrier_eV": {"HSE06": 0.72, "DD-r²SCAN": 0.7, "HISS": 0.92, "r²SCAN": 0.5}, "direct_multiphonon_cross_section_at_300_K_cm²": {"HSE06": 1.2e-18, "DD-r²SCAN": 7.5e-19, "HISS": 2.1e-20, "r²SCAN": 2.5e-17}, "its_range_among_the_hybrids_in_decades": 1.8, "in_HSE06": {"coupling_eV_per_u½Å": 0.0013, "coupling_taken_at": "P_Ge–P_Si(+1)", "Sommerfeld_factor_at_300_K": 1.0, "coefficient_at_300_K_cm³_per_s": 2e-11, "cross_section_cm²": {"150 K": 1e-19, "450 K": 3.9e-18}, "its_activation_energy_near_300_K_eV": 0.09}}, "agreement_between_methods": {"the_level_lies": {"in the gap's lower half": "HSE06, DD-r²SCAN and r²SCAN", "in the gap's upper half": "HISS"}, "the_lower_barrier_on_the_curves_is": {"neither, within 0.05 eV or both too high": "HSE06", "the electron's": "HISS", "the hole's": "r²SCAN"}, "the_electron's_capture_is": {"inverted": "HSE06, DD-r²SCAN, HISS and r²SCAN"}, "the_hole's_capture_is": {"inverted": "HSE06, DD-r²SCAN, HISS and r²SCAN"}, "range_of_λ_among_the_hybrids_as_percent_of_its_mean": 25}, "atoms_in_HSE06": {"orbital_that_takes_the_carrier": "By Löwdin's projections at x = 0.5 and one k-point, which can make like atoms differ, it has 30% on P2 (mostly p) and 30% on P1 (mostly p), and 5% on the half of the atoms that is furthest from the defect.", "bonds_and_near_distances_that_change_most_Å_from_+1_to_0": ["P1–P2 2.70 → 2.97", "Si3–P1 2.300 → 2.244", "Si2–P1 2.300 → 2.244", "Si1–P1 2.300 → 2.244", "Ge2–P2 2.374 → 2.335", "Ge1–P2 2.374 → 2.335", "Ge3–P2 2.374 → 2.335"], "columns": "atom | place at x = 0, in Å from the defect's middle | move to x = 1, in Å | moments at x = 0 and 1, in μB", "nearest_atoms": ["P1 | -0.78 0.78 0.78 | -0.12 0.12 0.12 | 0.27 0.00", "P2 | 0.78 -0.78 -0.78 | 0.04 -0.04 -0.04 | 0.28 0.00", "Si1 | 0.62 2.07 2.07 | -0.05 0.03 0.03 | 0.03 0.00", "Si2 | -2.07 -0.62 2.07 | -0.03 0.05 0.03 | 0.03 0.00", "Si3 | -2.07 2.07 -0.62 | -0.03 0.03 0.05 | 0.03 0.00", "Ge1 | 2.13 -2.13 0.64 | 0.02 -0.02 -0.06 | 0.03 0.00", "Ge2 | 2.13 0.64 -2.13 | 0.02 -0.06 -0.02 | 0.03 0.00", "Ge3 | -0.64 -2.13 -2.13 | 0.06 -0.02 -0.02 | 0.03 0.00"]}, "curves_in_HSE06": {"columns": "x | Q in u½Å | the cell's energy in eV above its own minimum, of P_Ge–P_Si(+1) | of P_Ge–P_Si(0). Brackets mark a point that the curve leaves out, as one charge's electrons are changing their state there or before it, and a dash one that wasn't obtained.", "points": ["-3.22 | -6.83 | 2.779 | –", "-2.74 | -5.82 | 1.630 | –", "-1.69 | -3.60 | 0.580 | (1.167)", "-0.83 | -1.75 | 0.143 | (0.640)", "0.00 | 0.00 | 0.000 | 0.204", "0.25 | 0.53 | 0.013 | 0.115", "0.50 | 1.06 | 0.051 | 0.051", "0.75 | 1.59 | 0.113 | 0.013", "1.00 | 2.12 | 0.198 | 0.000", "1.83 | 3.88 | 0.621 | 0.135", "2.75 | 5.84 | (1.295) | 0.581", "3.77 | 8.01 | (2.114) | 1.375", "4.91 | 10.42 | – | 2.576"]}, "host_crystal": {"primitive_cell_Å": ["2.7734 -2.7734 0.0000", "-2.7734 0.0000 -2.7734", "2.7734 2.7734 0.0000"], "supercell_matrix": [[3, 6, 3], [3, 0, 3], [3, 0, -3]], "nearest_image_Å": 16.6, "means_over_directions_in_HSE06": {"optical_permittivity": 12.37, "static_permittivity": 12.4}, "masses_of_one_band_and_valley_in_HSE06": {"electron": {"density_of_states": 0.33, "harmonic_mean": 0.26}, "hole": {"density_of_states": 0.46, "harmonic_mean": 0.16}}}, "notes_on_the_results": {"notes_with_values_in_HSE06_unless_they_name_another_method": ["In DD-r²SCAN the range of the electron's barrier includes an extension from a point at which two orbitals seem to mix, which tends to be too high."]}, "run_times": ["HSE06 relaxation and search for lower electronic states in our DFT code, 3 runs (216 atoms): 33 to 42 s each on one H100.", "HSE06 in our DFT code: both charges' relaxations, the points of both curves, and the searches for lower electronic states (216 atoms): 425 s on one H100.", "HSE06 relaxation of the perfect supercell, and band edges in the primitive cell, in our DFT code (216 atoms): 20 s on one H200.", "HSE06 electron–phonon couplings with the band edges in our DFT code (216 atoms): 311 s on one H100.", "DD-r²SCAN in our DFT code: both charges' relaxations, the points of both curves, and the searches for lower electronic states (216 atoms): 587 s on one H100.", "DD-r²SCAN relaxation of the perfect supercell, and band edges in the primitive cell, in our DFT code (216 atoms): 28 s on one H200.", "HISS in our DFT code: both charges' relaxations, the points of both curves, and the searches for lower electronic states (216 atoms): 387 s on one H100.", "HISS relaxation of the perfect supercell, and band edges in the primitive cell, in our DFT code (216 atoms): 24 s on one H200.", "r²SCAN in our DFT code: both charges' relaxations, the points of both curves, and the searches for lower electronic states (216 atoms): 3,907 s on 32 vCPUs (Intel Xeon 6975P-C).", "r²SCAN relaxation of the perfect supercell, and band edges in the primitive cell, in our DFT code (216 atoms): 45 s on 32 vCPUs (AMD EPYC)."]}